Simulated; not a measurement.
{"step": "H2* → 2 H*", "face": "RuAl(110)", "about": "Part of a network of reactions for the thermal atomic layer deposition of RuAl on itself. The slab was cut from the crystal at rev-vdW-DF2's lattice (a = 2.993 Å), and is 6.3 Å thick, with its lowest 50% of atoms held and Al and Ru outermost. In rev-vdW-DF2 its surface energy is 42% above that of the lowest face that was tried, (100), at chemical potentials midway between those of the film's equilibria with its two neighbouring solids. In rev-vdW-DF2's tests of this slab with Cl, CO and an adatom, a finer k-mesh than the energies' moved an energy of adsorption by up to 0.007 eV (0.4%), a wider cell (where the site was the same) by 0.01 eV (0.6%), and more held layers by 0.05 eV (2.7%), where the percentages are of those energies' mean size. The clean slab has no moment in rev-vdW-DF2, but r²SCAN+rVV10 has a magnetic state that is 1 meV an atom lower, which isn't used.", "method": "Plane-wave PAW DFT in our DFT code. rev-vdW-DF2 made the structures and vibrations, from starts that learned potentials proposed, and r²SCAN+rVV10, optB88-vdW and RPBE are single points on those structures. optB88-vdW is close kin to rev-vdW-DF2, so their agreement shows little, and RPBE has no dispersion, so it binds large fragments too weakly. A star marks what is adsorbed. Each fragment is alone in its cell on a clean face, where a film that grows is crowded and rough. Energies are electronic, with no zero-point energy unless they say so. The slab is Al32Ru32, with its lowest 32 atoms held, in a cell of 1.01 nm² by 22.5 Å, with a dipole correction. Its k-mesh is 2×2 shifted for structures and 3×3 for energies, which are extrapolated from a Gaussian smearing of 0.2 eV. Each energy had a search for lower electronic states. rev-vdW-DF2's also tested for a magnet, and the other methods have spin only where it found one. Wavenumbers are with the slab held still, so by the reduced mass the stretch of a bond to one of its atoms is too low, by up to about half where that atom is much the lighter. Reactants and products are each at their lowest found, and apart, from runs that aren't among those timed here. For a metal complex that any cycle doses, a whole silane, H2, O2, O3 and N2O, that is only among the forms in which it lands from the gas. Free molecules and solids were relaxed in rev-vdW-DF2 too, in cells and meshes of their own, and each method has one cutoff for them and the slab. Atoms count as bonded within 1.22 times the sum of their covalent radii plus 0.1 Å, and hollows of different stacking aren't told apart.", "search": "The learned potential PET-MAD began 54 scans and 120 guesses with the bonds half made, and refined the lowest, which it also tried at 72 other places. Another learned potential climbed from 32 copies of the lowest tops. DFT tried 2 of the lowest paths, and a lower one may exist. Moves between sites and conformers are taken to be faster than the step. One calculator jumped between all these structures, which is the likely cause of any warning on its trajectory's energy. This is a second and harder search, whose top is given in place of the first one's.", "known_errors": ["Against 15 barriers of small molecules on Ru, Rh, Ir and NiAl, derived from measurements (three are those of functionals that match molecular beams, one of them RPBE), the mean absolute error was 0.41 eV (46% of the mean size) in rev-vdW-DF2, 0.50 (55%) in r²SCAN+rVV10, 0.35 (39%) in optB88-vdW and 0.16 (18%) in RPBE. On average rev-vdW-DF2 put the 7 from the gas 0.56 eV (77%) too low, the 5 splittings on the surface 0.29 eV (31%) too low and the 3 recombinations 0.28 eV (22%) too high. In rev-vdW-DF2, 29 differences between them of over 0.2 eV (0.87 on average) were 58% off, and 86% had the right sign. So rev-vdW-DF2 missed our pass mark (0.2 eV and 25%, with differences under 50% off and 85% right in sign). RPBE met it. Trends between faces are barely tested. No measured case had a halogen, a precursor or a large ligand, or was on Mo or a silicide.", "A random 162 steps were searched again on PET-MAD alone, about three times as hard and from another seed. In rev-vdW-DF2 its top was over 0.1 eV lower (about 14% of a typical barrier) in 24, and that much higher in 11. Only 10 of the lower ones were converged saddles that lead to the products, and those were at most 0.5 eV lower.", "As a test of the program alone, VASP made r²SCAN+rVV10 single points on the same structures for 1099 steps of smaller fragments without spin. Its barriers differed from our DFT code's by a mean 0.004 eV (0.6% of their mean size), and by at most 0.03."], "outcome": "The top is a saddle that was converged on DFT's forces, with a negative curvature along its mode. DFT relaxations from its two sides gave the structures before and after it. Those could stop at 0.05 eV/Å, so either may be a shelf and no true minimum.", "top_above_the_reactants_eV": {"rev-vdW-DF2": 0.02, "r²SCAN+rVV10": 0.01, "optB88-vdW": 0.03, "RPBE": 0.02, "range": "0.02 eV, of values near zero (0.02 eV without RPBE)"}, "top_above_the_free_molecule_eV": {"rev-vdW-DF2": -0.76, "r²SCAN+rVV10": -0.93, "optB88-vdW": -0.66, "RPBE": -0.54, "range": "0.39 eV, 54% of their mean size (0.27 eV without RPBE)", "signs": "agree"}, "reaction_energy_eV": {"rev-vdW-DF2": -0.52, "r²SCAN+rVV10": -0.66, "optB88-vdW": -0.5, "RPBE": -0.49, "range": "0.17 eV, 31% of their mean size (0.16 eV without RPBE)", "signs": "agree"}, "rates": {"about": "By transition-state theory, at kT/h over the highest in free energy of the top and the two sides, with no tunnelling, diffusion or count of equivalent paths. Where two fragments meet, a constant is per site, and is to be multiplied by both coverages. The adsorbate's atoms vibrate harmonically on a rigid slab, with imaginary modes and those under 50 cm⁻¹ raised to that, which understates the entropy of what is loosely bound.", "°C": [200, 300, 400], "forward": "In every method its free energy only falls, so it's at the theory's ceiling of kT/h, about 1e13 per s.", "backward": {"rev-vdW-DF2_zero_point_change_to_the_top_eV": -0.06, "rev-vdW-DF2_prefactor_over_the_top_at_300_°C_per_s": "6.4e+13", "log10_rate_constant_per_s": {"rev-vdW-DF2": [7.8, 8.9, 9.7], "r²SCAN+rVV10": [6.3, 7.7, 8.7], "optB88-vdW": [8.0, 9.1, 9.9], "RPBE": [8.1, 9.2, 10.0], "range": [1.8, 1.5, 1.3], "range_without_RPBE": [1.7, 1.4, 1.2]}}, "from_the_gas": {"about": "Of an ideal gas that is trapped at every collision, and then either leaves or takes this step, on 15 sites a nm².", "collisions_per_site_and_s_at_10_Pa": [57000.0, 52000.0, 48000.0], "log10_chance_per_collision": {"rev-vdW-DF2": [0.0, 0.0, 0.0], "r²SCAN+rVV10": [0.0, 0.0, 0.0], "optB88-vdW": [0.0, 0.0, 0.0], "RPBE": [0.0, 0.0, 0.0], "range": [0.0, 0.0, 0.0], "range_without_RPBE": [0.0, 0.0, 0.0]}}}, "in_rev-vdW-DF2": {"apart": {"H2*": "H to 1 Ru (×2)", "H*": "H to 2 Ru"}, "along_the_path": {"before": {"eV_against_the_top_on_the_structures_mesh": -0.02, "parting_H1–H2_Å": 0.95, "bonded": "H to 1 Ru (×2)"}, "top": {"eV_against_the_top_on_the_structures_mesh": 0.0, "parting_H1–H2_Å": 1.18, "bonded": "H to 1 Ru (×2)"}, "after": {"eV_against_the_top_on_the_structures_mesh": -0.58, "parting_H1–H2_Å": 2.98, "bonded": "H to 2 Ru (×2)"}}, "at_the_top": {"bonds_to_the_slab_Å": {"H1–Ru(s)": [1.65], "H2–Ru(s)": [1.65]}, "bader_charge_e": -0.14, "bader_charges_e": {"H1": -0.07, "H2": -0.07}, "work_function_eV": {"clean": 4.91, "with_it": 4.85}, "d_band_centre_of_the_bonded_atoms_when_clean_eV": -0.83, "largest_move_of_a_slab_atom_Å": 0.15, "wavenumbers_cm-1": "675i 173 204 258 1863 1913", "structure_Å": "H1 0.00 0.00 1.66; H2 0.70 0.95 1.66; Ru(s) 0.35 0.47 0.12"}}, "doubts": ["Some of these results are doubtful; see the notes after them."], "notes_on_the_results": {"doubts": ["On PET-MAD the molecule broke as it landed in 34 of 40 tries, so it probably also has a faster way to split than this one."]}, "run_times": ["a search for a fragment's poses with the learned potential PET-MAD (66 atoms): 294 s on 16 vCPUs (Intel Xeon 6975P-C).", "a search for a step's saddles with the learned potential PET-MAD (66 atoms): 1,210 s on 16 vCPUs (Intel Xeon 6975P-C).", "rev-vdW-DF2 search for a saddle and its ends in our DFT code, with the learned potential PET-MAD choosing the steps (66 atoms): 1,670 s on 16 vCPUs (Intel Xeon 6975P-C).", "rev-vdW-DF2 relaxation of a slab in our DFT code (64 atoms): 22 s on 16 vCPUs (AMD EPYC).", "rev-vdW-DF2 single point on a slab in our DFT code, with a search for lower electronic states, 3 runs (64 to 66 atoms): 40 to 566 s each on 16 vCPUs (Intel Xeon, Intel Xeon Platinum 8259CL).", "r²SCAN+rVV10 single point on a slab in our DFT code, with a search for lower electronic states, 2 runs (64 to 66 atoms): 60 to 124 s each on 16 vCPUs (AMD EPYC, Intel Xeon 6975P-C).", "optB88-vdW single point on a slab in our DFT code, with a search for lower electronic states, 2 runs (64 to 66 atoms): 46 to 61 s each on 16 vCPUs (AMD EPYC 9755, Intel Xeon).", "RPBE single point on a slab in our DFT code, with a search for lower electronic states, 2 runs (64 to 66 atoms): 22 to 62 s each on 16 vCPUs (Intel Xeon, Intel Xeon Platinum 8124M).", "searches for saddles and their ends with a learned potential, and not DFT (66 atoms): 14 s on one shared H100.", "rev-vdW-DF2 force constants of an adsorbate by finite differences in our DFT code (66 atoms): 167 s on 16 vCPUs (Intel Xeon 6975P-C)."]}